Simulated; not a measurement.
{"formula": "Mg2SbSe", "space_group": "R-3m", "property": "Mössbauer parameters", "of": {"nucleus": "121Sb"}, "method": {"name": "r²SCAN", "program": "dft", "known_error": "In our tests its isomer shifts missed 16 measured ones by 0.5 mm/s on average, and its quadrupole couplings missed 83 measured ones of various elements, three of them Sb's, by 10% in the median."}, "notes": ["The parameters are for atoms at rest. Velocities are for the γ ray of 37.13 keV. The coupling is eQVzz, for the ground level's tabulated quadrupole moment Q of −543 mb (Stone, IAEA, INDC(NDS)-0833, 2021).", "The isomer shift is against InSb, from the density at the nucleus by a straight line that is fitted to the measured shifts of 16 sites. In our tests that line put InSb itself at +0.47 mm/s, and not at zero. How well it ranks similar crystals hasn't been tested.", "Spin–orbit coupling is left out, which can move the gradients at and beside Sb. In our tests it moved some heavy elements' by next to nothing, and Bi's in Bi₂Se₃ by over half."], "structure": {"cell": {"a": 3.845, "c": 21.431}, "sites": [["Mg", "6c", 0, 0, 0.2402], ["Sb", "3a", 0, 0, 0], ["Se", "3b", 0, 0, 0.5]], "relaxed_in": "r²SCAN", "starting_structure": "a calculated one from the Alexandria database"}, "values": {"sites": {"Sb": {"isomer_shift_mm_per_s": -0.5, "quadrupole_coupling_mm_per_s": 11.29, "Vzz_1e21_V_per_m2": -25.8, "asymmetry": 0, "Vzz_axis": "along c"}}}, "ground_state": {"method": "r²SCAN", "program": "dft", "energy_above_hull_meV_per_atom": 109, "magnetic_order": "none"}, "notes_on_the_results": {"notes": ["By Löwdin's projections, Sb's valence shell holds 1.86 s and 4.35 p electrons, of which the p orbital along the axis of Vzz holds 1.68 electrons, and the two across it 1.33 each on average. These counts move charge from anions to cations, so they compare only between sites with like neighbours, and to about 0.03 electron. In our tests such counts followed large changes of a gradient, but not always those of about 10%. In a few test crystals an s electron was worth about −19 mm/s of shift, and a p electron +1."]}, "run_times": {"this_property": ["r²SCAN single point with electric field gradients (4 atoms, 13,500 k-points): 38 s on 16 vCPUs (Intel Xeon).", "r²SCAN single point with electric field gradients (4 atoms, 4,624 k-points): 29 s on 4 vCPUs (Intel Xeon).", "r²SCAN single point (4 atoms, 2,916 k-points): 36 s on 4 vCPUs (Intel Xeon).", "Together these used 14 vCPU-minutes."]}}